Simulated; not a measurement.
{"property": "formation energy and charge levels of a defect in a 2D semiconductor or insulator", "host": "monolayer PtSe₂ (1T)", "formula": "PtSe2", "defect": "an adatom of Al", "symbol": "Al_ad", "series": ["Adatoms on monolayer PtSe₂, with what is put in changing", "Monolayers with Al as an adatom, with the host changing"], "method": "Plane-wave PAW DFT in our DFT code, on a free-standing monolayer that repeats only in its plane, with no symmetry and no vibrations. r²SCAN+rVV10 made 111 rough relaxations in a cell of 36 sites at one k-point, from different sites, remade bonds, random moves and net spins, and from the lowest neutral shapes among 120 relaxations in the learned potential PET-MAD and in another. r²SCAN+rVV10 relaxed the lowest few at each charge in the main cell of 75 sites at Γ, and HSE06, which has no dispersion here, relaxed the lowest few of those, and each charge's shape at the next. r²SCAN+rVV10 also tried HSE06's lowest. rev-vdW-DF2 relaxed only r²SCAN+rVV10's lowest, or failing that HSE06's. Each of these three functionals has its own lattice, which is held. Forces were brought under 0.025 eV/Å. The charges from −2 to +2 were tried. The screened hybrid is a single point on HSE06's structure. It is r²SCAN with a share of exact exchange that follows the sheet's calculated screening, from 6% at short range to 100% at long range. Spin–orbit coupling is only in the values that name it, which are single points with any moment along the normal. Each listed charge's lowest state in the main cell was tested by our DFT code's search for lower electronic states. A charged cell is corrected to a lone defect by our own form of the dielectric-slab correction (after Komsa and others, Phys. Rev. X 4, 031044), with r²SCAN+rVV10's static polarisabilities and the far atoms' potentials.", "lab_check_and_known_error": "This kind missed its lab check for levels, sites and ionisation energies, and passed it for the type of doping. The levels were measured by tunnelling in Mo and W dichalcogenides on substrates, while these sheets are free, and are themselves uncertain by 0.1 to 0.35 eV. With spin–orbit shifts added, HSE06's one-electron levels missed 21 measured depths by 0.30 eV on average (14% of the gap, against a mark of 10%), mostly by being shallower, and ordered 87% of clearly different pairs rightly. Its charge transition levels missed 12 by 0.29 eV (15%), the screened hybrid's by 0.27 (14%), and both ordered only 55% rightly. HSE06 had the measured type of doping in 24 of 26 cases, and the site, shape or spin in 10 of 14, some of them measured on thicker crystals, and two hosts' ionisation energies missed by 3% on average. Before doubtful measurements were set aside those were 25 of 29, 10 of 15 and, for three hosts, 6%. No formation energy was checked against a measurement. In r²SCAN+rVV10, and mostly in Mo and W dichalcogenides, a cell about twice as large moved formation energies and levels by 0.02 eV on average (under 1% of the mean energy or gap), though a shallow carrier's can move by 0.2. In that functional VASP repeated 49 formation energies to 0.02 eV on average (0.7% of their mean size), and 99 levels to under 0.01 eV (0.3% of the gap). In 59 cases from across this kind, a search with three times the starts found an HSE06 state that was over 0.1 eV lower (4% of a typical gap) at 10 of 195 charges, by up to 0.85 eV, though at none in a Mo or W dichalcogenide.", "definitions": "A defect counts as named while its guests stay near their sites and no other atom leaves its own by most of a bond. Other defects of the same atoms, such as swaps, weren't searched in full. Charge transition levels are thermodynamic, between the lowest shapes and spins found at each charge, and include the weakly screened energy of charging a sheet in vacuum. Of the band gaps, only the screened hybrid's and G₀W₀'s have that energy too, so a level just beyond another method's edge (a negative depth) can be inside a free sheet's gap. The screened hybrid's depths can be a few tenths of an eV too large, as its gap is mostly wider than G₀W₀'s and lacks spin–orbit coupling. A substrate or a dielectric would narrow the gap, and make donors and acceptors shallower. A carrier spreads over the cell if its mean weight on the outer half of the atoms is over 60% of that on all. A charge that is only such a carrier isn't counted, and a method that doesn't hold a charge has no value for its levels. A defect that is positive at mid-gap acts as a donor, and one that is negative as an acceptor, while a neutral one may still be a deep trap. There two charges are given where a level lies within 0.1 eV, and a neutral defect's spread carrier counts as given up. The screening length is 2π times the in-plane polarisability. One-electron levels are Kohn–Sham eigenvalues above that method's valence band, aligned by the far atoms with no charge correction. They're among the ten bands on either side of the last filled one, less those that spread over the cell. Without spin or spin–orbit coupling each holds two electrons. HSE06's solid reservoirs have r²SCAN+rVV10's cells, which are scaled to its own minimum unless they hold layers, chains or molecules. In a limit that is rich in one of the host's elements, the monolayer sets the other's, and no further compound is considered. A method in which the monolayer is unstable against its elements has no such limits. Heights count from the bent sheet, and nearest atoms are in Å from the defect's middle, with z along the normal. Moments are Hirshfeld's. A small v is a vacancy.", "notes": ["HSE06 suits metals poorly, so its formation energies that rest on metallic Pt are less sure, though the levels don't rest on that. In HSE06, r²SCAN+rVV10 and rev-vdW-DF2 that metal has a cohesion of about 4.9, 6.1 and 5.9 eV an atom.", "In HSE06 and r²SCAN+rVV10 neutral Al_ad is metastable, since the same atoms are lower as another defect, which is described at the end. No barrier between them was calculated, and no other neutral value is of that form.", "Al_ad(+2) is counted, in r²SCAN+rVV10 and the runs that start from it, with another shape. There: One Al lies 0.16 Å beyond the sheet's outer plane of atoms, in line with a site of Se on the sheet's far side along the normal, with 4 Se at 2.33 (×3) and 2.67 Å and 3 Pt at 2.61 Å. The sheet bends by 0.3 Å across the cell.", "At the charge -1, r²SCAN+rVV10's lowest state has its carrier too far from the defect to count, and the one that would count has another shape than HSE06's, so that method's values and those of the runs that start from it are left out.", "In HSE06 the level to the charge -2 lies well inside the conduction band, and isn't listed."], "host_values": {"lattice_constants_Å": {"HSE06": [3.692], "r²SCAN+rVV10": [3.684], "rev-vdW-DF2": [3.719]}, "bonds_in_HSE06_Å": {"Pt–Se": [2.5]}, "band_gap_eV": {"HSE06": 1.98, "screened hybrid": 2.47, "r²SCAN+rVV10": 1.57, "rev-vdW-DF2": 1.3, "r²SCAN+rVV10 with spin–orbit coupling": 1.4, "G₀W₀ from r²SCAN, on HSE06's structure": 2.35}, "valence_band_from_the_vacuum_eV": {"HSE06": -6.13, "screened hybrid": -6.44, "r²SCAN+rVV10": -5.95, "rev-vdW-DF2": -5.86, "r²SCAN+rVV10 with spin–orbit coupling": -5.75}, "static_screening_length_in_r²SCAN+rVV10_Å": 45.9, "formation_energy_eV_per_formula_unit": {"HSE06": -1.55, "r²SCAN+rVV10": -1.06, "rev-vdW-DF2": -0.88}}, "formation_energy_when_neutral_eV": {"caution": "Some of these results are doubtful; see the notes after them.", "from fcc Al": {"HSE06": 1.07, "r²SCAN+rVV10": 1.17, "rev-vdW-DF2": 1.01}, "notes_on_the_results": {"caution": ["The defect overlaps its images, so this value depends on the cell's size. In r²SCAN+rVV10 it moves by +0.19 eV from Γ to the zone's boundary. At the charge 0 the same atoms were 1.6 eV lower as another defect, in HSE06, which isn't counted."]}}, "energy_released_as_the_free_neutral_atom_joins_the_sheet_eV": {"HSE06": 2.36, "r²SCAN+rVV10": 2.57, "rev-vdW-DF2": 2.34}, "charge_with_the_Fermi_level_at_mid_gap": {"HSE06": "0", "screened hybrid": "0"}, "charges_stable_within_the_gap": {"HSE06": [1, 0, -1], "screened hybrid": [1, 0, -1]}, "charge_transition_levels": [{"transition": "(+2/+1)", "caution": "Some of these results are doubtful; see the notes after them.", "from_the_vacuum_eV": {"HSE06": -6.68, "screened hybrid": -6.57, "r²SCAN+rVV10": -6.49, "rev-vdW-DF2": -6.68, "r²SCAN+rVV10 with spin–orbit coupling": -6.54}, "above_the_valence_band_eV": {"HSE06": -0.55, "screened hybrid": -0.12, "r²SCAN+rVV10": -0.54, "rev-vdW-DF2": -0.82, "r²SCAN+rVV10 with spin–orbit coupling": -0.79}, "below_the_conduction_band_eV": {"HSE06": 2.53, "screened hybrid": 2.6, "r²SCAN+rVV10": 2.11, "rev-vdW-DF2": 2.13, "r²SCAN+rVV10 with spin–orbit coupling": 2.18}, "notes_on_the_results": {"caution": ["At the charge +2, r²SCAN+rVV10 has another shape or spin than HSE06, and rev-vdW-DF2 starts from that. At the charge +2 the same atoms were 1.3 eV lower as another defect, in r²SCAN+rVV10's rough search, which isn't counted. At the charge +1 the same atoms were 0.9 eV lower as another defect, in HSE06, which isn't counted."]}}, {"transition": "(+1/0)", "caution": "Some of these results are doubtful; see the notes after them.", "from_the_vacuum_eV": {"HSE06": -5.51, "screened hybrid": -5.63, "r²SCAN+rVV10": -5.52, "rev-vdW-DF2": -5.35, "r²SCAN+rVV10 with spin–orbit coupling": -5.48}, "above_the_valence_band_eV": {"HSE06": 0.63, "screened hybrid": 0.82, "r²SCAN+rVV10": 0.43, "rev-vdW-DF2": 0.51, "r²SCAN+rVV10 with spin–orbit coupling": 0.27}, "below_the_conduction_band_eV": {"HSE06": 1.35, "screened hybrid": 1.66, "r²SCAN+rVV10": 1.14, "rev-vdW-DF2": 0.8, "r²SCAN+rVV10 with spin–orbit coupling": 1.12}, "notes_on_the_results": {"caution": ["The defect overlaps its images, so this value depends on the cell's size. In r²SCAN+rVV10 it moves by +0.15 eV from Γ to the zone's boundary. At the charge +1 the same atoms were 0.9 eV lower as another defect, in HSE06, which isn't counted. At the charge 0 the same atoms were 1.6 eV lower as another defect, in HSE06, which isn't counted."]}}, {"transition": "(0/-1)", "caution": "Some of these results are doubtful; see the notes after them.", "from_the_vacuum_eV": {"HSE06": -4.46, "screened hybrid": -4.48}, "above_the_valence_band_eV": {"HSE06": 1.68, "screened hybrid": 1.96}, "below_the_conduction_band_eV": {"HSE06": 0.3, "screened hybrid": 0.51}, "notes_on_the_results": {"caution": ["At the charge 0 the same atoms were 1.6 eV lower as another defect, in HSE06, which isn't counted. At the charge -1 the same atoms were 2.2 eV lower as another defect, in r²SCAN+rVV10's rough search, which isn't counted."]}}], "agreement_of_the_methods": "HSE06, r²SCAN+rVV10 and rev-vdW-DF2 agree on the sign of the formation energy from the elements, and span 0.16 eV, or 14% of the largest. HSE06 and screened hybrid agree on its charge at mid-gap. From the vacuum, the 4 functionals' (+2/+1) levels span 0.19 eV, or 10% of HSE06's gap. From the vacuum, the 4 functionals' (+1/0) levels span 0.28 eV, or 14% of HSE06's gap. From the vacuum, the 2 functionals' (0/-1) levels span 0.02 eV, or 1% of HSE06's gap.", "states": [{"charge": 2, "method": "HSE06", "net_spin_μB": 1, "structure": "One Al lies 1.40 Å beyond the sheet's outer plane of atoms, in line with a site of Pt along the normal, with 3 Se at 2.53 Å and 1 Pt at 2.73 Å.", "largest_moments_μB": ["Al 0.48", "Se 0.05", "Se 0.05", "Se 0.05"], "Bader_charges_e": ["Al +1.50"], "one_electron_levels_in_the_gap_eV": {"HSE06": ["0.00: up, filled, 64% on Se, 24% on Al, 12% on Pt", "1.62 (×2): up, empty, 58% on Se, 34% on Pt, 8% on Al", "1.83 (×2): up, empty, 62% on Se, 37% on Pt", "1.94: up, empty, 56% on Se, 36% on Pt, 8% on Al", "0.87: down, empty, 49% on Se, 28% on Al, 23% on Pt", "1.68 (×2): down, empty, 59% on Se, 35% on Pt, 6% on Al", "1.85 (×2): down, empty, 62% on Se, 37% on Pt"], "r²SCAN+rVV10 with spin–orbit coupling": ["0.33: filled", "0.63: empty", "0.91: empty", "0.96 (×2): empty", "1.00: empty", "1.07 (×2): empty", "1.11: empty", "1.16: empty", "1.25 (×3): empty", "1.28: empty", "1.36 (×2): empty"]}, "charge_correction_eV": 3.14, "nearest_atoms": ["Al 0.00 0.00 2.78", "Se 0.00 2.15 1.45", "Se 1.86 -1.07 1.45", "Se -1.86 -1.07 1.45", "Pt 0.00 0.00 0.05"], "next_states_found": [{"higher_by_eV": {"HSE06": 0.04}, "net_spin_μB": 1, "structure": "One Al lies 0.34 Å beyond the sheet's outer plane of atoms, in line with a site of Se on the sheet's far side along the normal, with 4 Se at 2.32 (×3) and 2.82 Å and 3 Pt at 2.69 Å. The sheet bends by 0.3 Å across the cell."}]}, {"charge": 1, "method": "HSE06", "net_spin_μB": 0, "structure": "One Al lies 1.82 Å beyond the sheet's outer plane of atoms, in line with a site of Pt along the normal, with 3 Se at 2.80 Å and 1 Pt at 3.10 Å.", "Bader_charges_e": ["Al +0.88"], "one_electron_levels_in_the_gap_eV": {"HSE06": ["0.04: filled, 66% on Se, 22% on Al, 12% on Pt", "1.86 (×2): empty, 58% on Se, 34% on Pt, 8% on Al"], "r²SCAN+rVV10 with spin–orbit coupling": ["0.01 (×2): filled", "1.18 (×4): empty"]}, "charge_correction_eV": 0.83, "nearest_atoms": ["Al 0.00 0.00 3.17", "Se 0.00 2.16 1.39", "Se -1.87 -1.08 1.39", "Se 1.87 -1.08 1.39", "Pt 0.00 0.00 0.07"], "next_states_found": [{"higher_by_eV": {"HSE06": 0.15}, "net_spin_μB": 0, "structure": "One Al lies 1.41 Å beyond the sheet's outer plane of atoms, in line with a site of Se on the sheet's far side along the normal, with 3 Se at 2.60 Å. The sheet bends by 0.1 Å across the cell."}]}, {"charge": 0, "method": "HSE06", "net_spin_μB": 1, "structure": "One Se lies 0.61 Å outwards and 0.88 Å sideways from a site of Se, with 1 Al at 2.31 Å and 2 Pt at 2.52 and 2.60 Å. From it, that site's other neighbours are 1 Pt at 3.81 Å. One Al lies 0.19 Å beyond the sheet's outer plane of atoms, in a hollow, with 4 Se at 2.31, 2.40, 2.53 and 2.75 Å and 2 Pt at 2.35 and 2.67 Å. Of the host's atoms, these have drawn apart: Pt–Se from 2.50 to 3.16 Å. The sheet bends by 0.3 Å across the cell.", "largest_moments_μB": ["Se 0.36", "Pt 0.35"], "Bader_charges_e": ["Se -0.63", "Al +2.17"], "one_electron_levels_in_the_gap_eV": {"HSE06": ["0.37: up, filled, 72% on Se, 24% on Pt", "0.38: down, filled, 72% on Se, 23% on Pt", "1.92: down, empty, 62% on Se, 38% on Pt"], "r²SCAN+rVV10 with spin–orbit coupling": ["0.34 (×2): filled", "1.29 (×2): empty", "1.34: empty"]}, "nearest_atoms": ["Se 0.52 -1.01 2.14", "Al -0.52 1.01 1.71", "Pt 1.76 0.49 0.42", "Pt -2.22 0.70 0.12", "Pt -0.10 -2.65 0.33", "Se 1.30 2.56 1.92", "Se -2.22 2.89 1.54", "Se -0.14 1.57 -0.96", "Se -1.91 -1.47 -0.94", "Pt -0.22 3.78 0.26", "Se 1.78 -3.83 1.48", "Se 1.71 -1.53 -1.00", "Se 3.71 -0.54 1.53", "Se -2.05 -3.70 1.49", "Se -4.01 -0.40 1.37"], "next_states_found": [{"higher_by_eV": {"HSE06": 0.4}, "net_spin_μB": 1, "structure": "One Al lies 0.77 Å beyond the sheet's outer plane of atoms, in a hollow, with 1 Pt at 2.37 Å and 3 Se at 2.39 and 2.57 (×2) Å. Of the host's atoms, these have drawn apart: Pt–Se from 2.50 to 3.67 Å. The sheet bends by 0.2 Å across the cell."}, {"higher_by_eV": {"HSE06": 0.67}, "net_spin_μB": 1, "structure": "One Al lies 1.75 Å beyond the sheet's outer plane of atoms, in line with a site of Pt along the normal, with 3 Se at 2.61, 2.70 and 2.89 Å and 1 Pt at 3.02 Å."}]}, {"charge": -1, "method": "HSE06", "net_spin_μB": 0, "structure": "One Se lies 0.63 Å outwards and 0.86 Å sideways from a site of Se, with 1 Al at 2.32 Å and 2 Pt at 2.52 and 2.62 Å. From it, that site's other neighbours are 1 Pt at 3.78 Å. One Al lies 0.24 Å beyond the sheet's outer plane of atoms, in a hollow, with 4 Se at 2.32, 2.40, 2.52 and 2.78 Å and 2 Pt at 2.36 and 2.68 Å. Of the host's atoms, these have drawn apart: Pt–Se from 2.50 to 3.10 Å. The sheet bends by 0.3 Å across the cell.", "Bader_charges_e": ["Se -0.67", "Al +2.12"], "one_electron_levels_in_the_gap_eV": {"HSE06": ["0.35: filled, 73% on Se, 23% on Pt"]}, "charge_correction_eV": 0.69, "nearest_atoms": ["Se 0.51 -1.02 2.17", "Al -0.51 1.02 1.77", "Pt 1.76 0.49 0.43", "Pt -2.20 0.69 0.16", "Pt -0.10 -2.66 0.35", "Se 1.34 2.56 1.90", "Se -2.22 2.86 1.56", "Se -0.14 1.55 -0.94", "Se -1.90 -1.48 -0.92", "Pt -0.21 3.77 0.28", "Se 1.72 -1.55 -0.98", "Se 1.79 -3.83 1.51", "Se 3.72 -0.53 1.53", "Se -2.05 -3.70 1.52", "Se -4.00 -0.41 1.39"], "next_states_found": [{"higher_by_eV": {"HSE06": 0.17}, "net_spin_μB": 2, "structure": "One Se lies 0.57 Å outwards and 0.96 Å sideways from a site of Se, with 1 Al at 2.32 Å and 2 Pt at 2.51 and 2.58 Å. From it, that site's other neighbours are 1 Pt at 3.78 Å. One Al lies 0.10 Å beyond the sheet's outer plane of atoms, in a hollow, with 4 Se at 2.32, 2.35, 2.61 and 2.71 Å and 3 Pt at 2.38, 2.57 and 3.08 Å. Of the host's atoms, these have drawn apart: Pt–Se from 2.50 to 3.12 Å and Pt–Se from 2.50 to 3.31 Å. The sheet bends by 0.3 Å across the cell."}, {"higher_by_eV": {"HSE06": 0.49}, "net_spin_μB": 0, "structure": "One Al lies 1.10 Å beyond the sheet's outer plane of atoms, with 3 Se at 2.48 and 2.71 (×2) Å and 1 Pt at 2.50 Å. Of the host's atoms, these have drawn apart: Pt–Se from 2.50 to 3.48 Å. The sheet bends by 0.2 Å across the cell."}]}], "lowest_neutral_shapes_of_the_search": [{"method": "r²SCAN+rVV10, roughly, in the small cell", "above_the_lowest_eV": 0.0, "net_spin_μB": 1, "structure": "One Se lies 0.58 Å outwards and 0.83 Å sideways from a site of Se, with 1 Al at 2.32 Å and 2 Pt at 2.53 and 2.64 Å. From it, that site's other neighbours are 1 Pt at 3.75 Å. One Al lies 0.13 Å beyond the sheet's outer plane of atoms, in a hollow, with 4 Se at 2.32, 2.42, 2.47 and 2.73 Å and 3 Pt at 2.36, 2.64 and 3.05 Å. Of the host's atoms, these have drawn apart: Pt–Se from 2.51 to 2.98 Å."}, {"method": "r²SCAN+rVV10, roughly, in the small cell", "above_the_lowest_eV": 0.35, "net_spin_μB": 1, "structure": "One Al lies 1.39 Å beyond the sheet's outer plane of atoms, in line with a site of Pt along the normal, with 3 Se at 2.55 and 2.64 (×2) Å and 1 Pt at 2.72 Å."}, {"method": "r²SCAN+rVV10, roughly, in the small cell", "above_the_lowest_eV": 0.39, "net_spin_μB": 1, "structure": "One Al lies 1.62 Å beyond the sheet's outer plane of atoms, in line with a site of Pt along the normal, with 3 Se at 2.59 and 2.70 (×2) Å and 1 Pt at 2.89 Å."}, {"method": "r²SCAN+rVV10, roughly, in the small cell", "above_the_lowest_eV": 0.65, "net_spin_μB": 1, "structure": "One Al lies 1.78 Å beyond the sheet's outer plane of atoms, in line with a site of Se on the sheet's far side along the normal, with 3 Se at 2.71 and 2.74 (×2) Å."}], "the_same_neutral_atoms_as_another_defect": {"lower_by_eV": {"HSE06": 1.63, "r²SCAN+rVV10": 1.71}, "method": "HSE06", "net_spin_μB": 1, "structure": "One Pt lies 1.64 Å along the normal and 0.22 Å sideways from a site of Pt, with 1 Al at 2.35 Å and 3 Se at 2.41 (×2) and 2.47 Å. From it, that site's other neighbours are 3 Se at 3.71 and 3.93 (×2) Å. One Al lies 0.70 Å along the normal from a site of Pt, with 1 Pt at 2.35 Å and 3 Se at 2.42 Å."}, "run_times": ["r²SCAN+rVV10 single point in our DFT code (36 atoms): 16 s on 4 vCPUs (AMD EPYC).", "r²SCAN+rVV10 rough relaxations of the search, up to eight in turn, in our DFT code, 19 runs (37 atoms): 53 to 4,463 s each on 4 vCPUs (AMD EPYC, Intel Xeon).", "relaxations with a learned potential, and not DFT (37 atoms): 6 s on one shared H100.", "relaxations with the learned potential PET-MAD, and not DFT (37 atoms): 69 s on 16 vCPUs (AMD EPYC).", "r²SCAN+rVV10 single point in our DFT code, 7 runs (75 to 76 atoms): 33 to 101 s each on 16 vCPUs (AMD EPYC).", "r²SCAN+rVV10 relaxation in our DFT code, 17 runs (76 atoms): 62 to 527 s each on 16 vCPUs (AMD EPYC, Intel Xeon).", "HSE06 single point in our DFT code (75 atoms): 15 s on one H200.", "HSE06 relaxation in our DFT code, 2 runs (76 atoms): 283 to 338 s each on 16 vCPUs (AMD EPYC, Intel Xeon).", "HSE06 relaxation in our DFT code, 10 runs (76 atoms): 12 to 22 s each on one H200.", "HSE06 relaxation in our DFT code, 8 runs (76 atoms): 12 to 33 s each on one H100.", "r²SCAN+rVV10 search for a lower electronic state in our DFT code, 8 runs (76 atoms): 141 to 672 s each on 16 vCPUs (AMD EPYC, Intel Xeon).", "HSE06 search for a lower electronic state in our DFT code, 4 runs (76 atoms): 28 to 40 s each on one H200.", "HSE06 search for a lower electronic state in our DFT code, 3 runs (76 atoms): 25 to 29 s each on one H100.", "screened hybrid single point in our DFT code (75 atoms): 23 s on one H200.", "screened hybrid single point with a search for a lower electronic state in our DFT code (76 atoms): 84 s on one H100.", "rev-vdW-DF2 single point in our DFT code (75 atoms): 21 s on 16 vCPUs (AMD EPYC).", "rev-vdW-DF2 relaxation with a search for a lower electronic state in our DFT code, 5 runs (76 atoms): 55 to 398 s each on 16 vCPUs (AMD EPYC, Intel Xeon).", "r²SCAN+rVV10 spin–orbit single point in our DFT code (75 atoms): 12 s on one H100.", "r²SCAN+rVV10 spin–orbit single point with a search for a lower electronic state in our DFT code, 2 runs (76 atoms): 32 to 33 s each on one H100.", "screened hybrid single point with a search for a lower electronic state in our DFT code, 3 runs (76 atoms): 42 to 82 s each on one H200.", "r²SCAN+rVV10 spin–orbit single point with a search for a lower electronic state in our DFT code, 2 runs (76 atoms): 19 to 20 s each on one H200.", "screened hybrid single point with a search for a lower electronic state in our DFT code (76 atoms): 1,801 s on 32 vCPUs (AMD EPYC).", "r²SCAN+rVV10 spin–orbit single point with a search for a lower electronic state in our DFT code (76 atoms): 820 s on 32 vCPUs (Intel Xeon)."]}